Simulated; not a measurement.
{"formula": "Sc4C3", "space_group": "I-43d", "property": "Bader charges", "method": {"name": "r²SCAN, with Bader's analysis of the density", "program": "our DFT code", "known_error": "In our tests on over 100 crystals, our DFT code's and VASP's mean charges of an element differed by 0.01 e in the median, and by about 0.3 e at most, in perchlorates, where our DFT code's match a calculation with all the electrons."}, "notes": ["A Bader charge is not an oxidation state: in a salt it's usually smaller, and in an alloy it also counts how the atoms share the space.", "Our own script averages the atoms' charges, and gives any maximum of the density on a bond between two like atoms of a non-metal or metalloid to those atoms.", "The remaining notes are on the crystal's structure and ground state.", "In an intermetallic compound, boride, carbide or silicide of a transition metal, the gap in r²SCAN can be too wide as well as too narrow."], "structure": {"cell": {"a": 7.203}, "sites": [["Sc", "16c", 0.0491, 0.0491, 0.0491], ["C", "12a", 0.375, 0, 0.25]], "relaxed_in": "r²SCAN", "starting_structure": "a calculated one from the Materials Project"}, "values": {"mean_charges_e": {"Sc": 1.66, "C": -2.21}, "mean_basin_volumes_Å3": {"Sc": 10.0, "C": 17.8}}, "ground_state": {"method": "r²SCAN", "program": "our DFT code", "energy_above_hull_meV_per_atom": 0, "magnetic_order": "none"}, "run_times": {"this_property": ["Our DFT code, r²SCAN single point with Bader charges (14 atoms, 6×6×6 k-mesh): 9 s on 4 vCPUs (AMD EPYC)."]}}